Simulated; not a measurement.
{"formula": "Bi3TeBr7", "space_group": "P3m1", "property": "spin–orbit splittings at the band edges", "method": {"name": "r²SCAN with spin–orbit coupling", "program": "dft", "known_error": "In our tests on 11 semiconductors with no atom heavier than tellurium, r²SCAN's split-off energies were typically 5% under the measured ones (in Carrier and Wei, arXiv:cond-mat/0403409), while its gaps are usually too narrow, and its spin splittings have had only one test against measurement (Sakano et al., arXiv:1205.3005)."}, "notes": ["The bands, and so the gap, were made self-consistent with spin–orbit coupling, with no atom moved.", "The remaining notes are on the crystal's structure and ground state.", "Without spin–orbit coupling, the gap in r²SCAN+rVV10 of a compound of Pb, Bi or Po can be far wider than the real one, as it is in PbTe and Bi₂Te₃.", "With spin–orbit coupling a gap in r²SCAN+rVV10 is usually too narrow, so it needn't be nearer the real one than the gap without."], "values": {"r²SCAN_gap_without_the_coupling_eV": 2.37, "r²SCAN_gap_with_the_coupling_eV": 1.54, "valence_top_at": "H", "conduction_bottom_at": "Γ", "valence_spin_splitting_meV": 130, "conduction_spin_splitting_meV": 0, "conduction_spin_splitting_coefficient_α_eV_Å": 0.14}, "structure": {"cell": {"a": 8.311, "c": 6.489}, "sites": [["Bi", "3d", 0.1639, 0.8361, 0], ["Te", "1a", 0, 0, 0.287], ["Br", "1b", "1/3", "2/3", 0.714], ["Br", "3d", 0.4982, 0.5018, 0.2456], ["Br", "3d", 0.8328, 0.1672, 0.7471]], "relaxed_in": "r²SCAN+rVV10", "starting_structure": "a calculated one, made by putting other elements into a structure from the Materials Project or the Crystallography Open Database and relaxing it with the learned potential PET-OMat"}, "ground_state": {"method": "r²SCAN+rVV10", "program": "dft", "energy_above_hull_meV_per_atom": 14, "magnetic_order": "none"}, "notes_on_the_results": {"notes": ["Without the coupling, the valence edge at H has three levels within 291 meV. With it, the second pair of levels there lies 284 meV lower than the first, and the third 400 meV lower. The closest fit to one threefold level has a split-off energy of 167 meV. That doesn't count as a value, since without the coupling another level lies 847 meV lower, and the coupling here may be strong enough to mingle the two.", "Without the coupling, the conduction edge at A has three levels within 712 meV. With it, the second pair of levels there lies 859 meV higher than the first, and the third 1.19 eV higher. The closest fit to one threefold level has a split-off energy of 785 meV. That doesn't count as a value, since levels so far apart may be unrelated, and fit by chance.", "Spins at the valence edge: the band's two branches lie 133 meV apart, with their spins along [0 0 1]. The edge is a valley away from the k-points at which time reversal makes them meet, so it has no linear coefficient. Of such points the band comes nearest to the edge at L, 149 meV lower, near which its branches part by 2αk, with α of 0.54 eV Å along [0 1 0], 0.21 roughly along [2 1 3], and next to nothing at right angles to both.", "Spins at the conduction edge: the band's two branches lie within 1 meV of each other. Near Γ they part by 2αk, with a linear coefficient α of 0.14 eV Å across [0 0 1] and next to nothing along it. The spins circle round the point at right angles to k, in Rashba's pattern. Their component along any one axis makes up at most 50% of their squared length, with each direction of k weighted by its splitting squared. Rashba's pattern makes up 100% of the spins' squared length, with the same weights."]}, "run_times": {"this_property": ["r²SCAN single point, 2 runs (11 atoms): 11 s (36 k-points) and 19 s (150 k-points) on 4 vCPUs.", "r²SCAN single point with band energies (11 atoms, 36 k-points, bands at 58 k-points): 12 s on 16 vCPUs (AMD EPYC).", "r²SCAN single point with band energies (11 atoms, 36 k-points, bands at 39 k-points): 24 s on 4 vCPUs (Intel Xeon).", "r²SCAN+SOC single point with band energies (11 atoms, 36 k-points, with a search for the band edges over many further k-points): 38 s on 16 vCPUs (Intel Xeon).", "Together these used 17 vCPU-minutes."]}}